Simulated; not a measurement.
{"formula": "Fe2AsP3", "space_group": "Pm", "property": "electric field gradients and quadrupole couplings", "method": {"name": "r²SCAN", "program": "dft", "known_error": "In our tests on 74 crystals, 83 quadrupole couplings of various elements lay typically 10% from the measured ones, and within 25% four times in five, though small ones can be far off."}, "notes": ["The gradients are for atoms at rest. Vzz is the tensor's principal value of largest size. A coupling is the size of eQVzz/h, for the isotope's tabulated quadrupole moment Q (Stone, IAEA, INDC(NDS)-0833, 2021). A site's number counts its element's sites in the structure's order.", "The remaining notes are on the crystal's structure and ground state.", "r²SCAN puts the magnetic metals Cr, Fe and Co too low in energy beside many of their compounds, so one that has been made can seem unstable, most of all where that element is among its competing phases."], "caution": "Some of these results are doubtful; see the notes after them.", "structure": {"cell": {"a": 5.01, "b": 2.759, "c": 5.72, "beta": 90.67}, "sites": [["Fe", "1a", 0, 0, 0], ["Fe", "1b", 0.4839, 0.5, 0.5139], ["As", "1a", 0.8254, 0, 0.3768], ["P", "1a", 0.1757, 0, 0.6466], ["P", "1b", 0.3236, 0.5, 0.1382], ["P", "1b", 0.6671, 0.5, 0.8777]], "relaxed_in": "r²SCAN", "starting_structure": "a calculated one from the Open Quantum Materials Database"}, "values": {"sites": {"Fe1": {"Vzz_1e21_V_per_m2": -11.3, "asymmetry": 0.91}, "Fe2": {"Vzz_1e21_V_per_m2": 10.1, "asymmetry": 0.93}, "As": {"Vzz_1e21_V_per_m2": -18.3, "asymmetry": 0.88, "Vzz_axis": "at 85° to its shortest bond (to P)", "isotope": "75As", "quadrupole_coupling_size_MHz": 138, "highest_NQR_line_MHz": 77.3}, "P1": {"Vzz_1e21_V_per_m2": -8.54, "asymmetry": 0.41}, "P2": {"Vzz_1e21_V_per_m2": -8.17, "asymmetry": 0.62}, "P3": {"Vzz_1e21_V_per_m2": -8.08, "asymmetry": 0.64}}}, "ground_state": {"method": "r²SCAN", "program": "dft", "energy_above_hull_meV_per_atom": 29, "magnetic_order": "none"}, "notes_on_the_results": {"notes": ["By Löwdin's projections, As's p orbital along the axis of Vzz holds 1.32 electrons, and the two across it 1.04 each on average. These counts move charge from anions to cations, so they compare only between sites with like neighbours, and to about 0.03 electron. In our tests such counts followed large changes of a gradient, but not always those of about 10%.", "Where the asymmetry is near 1, Vzz's sign and axis say little.", "The remaining notes are on the crystal's structure and ground state.", "At its size, the gap in r²SCAN is typically 20 to 40% too narrow, by our tests, and can be under half the real one."]}, "run_times": {"this_property": ["r²SCAN single point with electric field gradients (6 atoms, 480 k-points): 17 s on 4 vCPUs (AMD EPYC).", "r²SCAN single point (6 atoms, 480 k-points): 18 s on 4 vCPUs (AMD EPYC).", "Together these used 2.3 vCPU-minutes."]}}